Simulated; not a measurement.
{"formula": "Zn3Cr3O8", "space_group": "R-3m", "property": "magnetic moments under pressure", "method": {"name": "r²SCAN+U (U = 1 eV on Cr), from cells of slightly less and more volume with the shape and atoms relaxed, at 0 K", "program": "dft", "known_error": "In our tests of r²SCAN on three strongly magnetic metals, the net moment's fall with pressure was within 12% of the measured one in two of them, but three times too small in YFe₂, and in 29 crystals whose d ln m/d ln V was 1 or more, another meta-GGA found no magnetic order in half, and typically differed by a factor of two in the rest."}, "notes": ["The remaining notes are on the crystal's structure and ground state.", "r²SCAN+U can choose the wrong magnetic order, or give one to a crystal that really has none."], "caution": "The crystal's structure or ground state is in some doubt; see the notes after the results.", "structure": {"cell": {"a": 5.9, "c": 14.433}, "sites": [["Zn", "3a", 0, 0, 0], ["Zn", "6c", 0, 0, 0.3778], ["Cr", "9d", 0.5, 0, 0.5], ["O", "6c", 0, 0, 0.2399], ["O", "18h", 0.1543, 0.8457, 0.093]], "relaxed_in": "r²SCAN+U (U = 1 eV on Cr)", "starting_structure": "a calculated one from the Alexandria database"}, "values": {"log_moment_slope_with_log_volume": 0.31, "hydrostatic_bulk_modulus_GPa": 193}, "ground_state": {"method": "r²SCAN+U", "program": "dft", "energy_above_hull_meV_per_atom": 28, "magnetic_order": "ferromagnetic"}, "notes_on_the_results": {"notes": ["With 2% less and more volume (steps of 0.02 in ln V), and the shape and atoms relaxed, in the same magnetic order, the pressure changes by +4.03 and −3.68 GPa, which is a bulk modulus of 193 GPa. Each 1% of volume changes a by 0.32% and c by 0.37%.", "The integral of the spin density's size, which is 0.63 μB per atom, changes by −0.60% when squeezed and by +0.63% when stretched, so d ln m/d ln V is 0.31. The net moment doesn't change.", "The remaining notes are on the crystal's structure and ground state.", "The crystal comes out as a metal with its U, which suits insulators: a U favours moments, and an order of charges or orbitals that would open a gap can be missed."]}, "run_times": {"this_property": ["r²SCAN+U relaxation in a fixed cell, 5 runs (14 atoms, 676 k-points, spin-polarised): from 17 s (1 step) to 3.1 min (4 steps) on 16 vCPUs (AMD EPYC), summing to 4.6 min."]}}